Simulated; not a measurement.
{"formula": "Fe3Ir", "space_group": "P4/mmm", "property": "magnetocrystalline anisotropy and orbital moments", "method": {"name": "r²SCAN with spin–orbit coupling, in the projected form, by second variation, summed by tetrahedra, without the spins' canting", "program": "dft", "known_error": "On 20 ferromagnetic metals in our tests, given their measured structures and orders, it had the measured easy direction for 16 and the anisotropy constant within a factor of two for 10, but another order can reverse its sign. r²SCAN has no unique form for spins that can tilt. On 60 random magnets with small cells, in the DFT code but with smearing, older PAW data and coarser k-meshes, the spin–orbit part in its multicollinear form, which we trust less, differed from the projected form's by a median of 21%, and had the other sign for 6."}, "notes": ["These values belong to the calculated collinear order, which may well not be the real one, and another order would have others.", "With so heavy an element, second variation can be a third off a self-consistent result.", "The anisotropy is for 0 K, and includes the dipolar energy. We haven't tested the orbital moments against measurements.", "An element's sites are numbered as they come in the structure.", "The remaining notes are on the crystal's structure and ground state.", "The magnetic orders were compared without spin–orbit coupling, which is strong on Ir, and can change which is lowest.", "r²SCAN can give a metal moments that are too large, or that the real one lacks, and can choose the wrong order."], "values": {"anisotropy_constant_MJ_per_m3": -4.57, "anisotropy_energy_meV_per_magnetic_atom": -0.48, "easy_plane_at_right_angles_to": "c", "direction_is_clear_of_the_k_point_error": true, "field_that_turns_it_out_of_the_plane_T": 5.3, "spin_magnetisation_T": 2.18, "orbital_moments_μB": {"spins along c": {"Fe1": 0.07, "Fe2": 0.102, "Ir": 0.092}, "spins along a": {"Fe1": 0.06, "Fe2": 0.09, "Ir": 0.079}}}, "structure": {"cell": {"a": 4.17, "c": 2.93}, "sites": [["Fe", "1a", 0, 0, 0], ["Fe", "2e", 0, 0.5, 0.5], ["Ir", "1c", 0.5, 0.5, 0]], "relaxed_in": "r²SCAN", "starting_structure": "a calculated one from the Alexandria database"}, "ground_state": {"method": "r²SCAN", "program": "dft", "energy_above_hull_meV_per_atom": 0, "magnetic_order": "ferromagnetic"}, "notes_on_the_results": {"notes": ["Spin–orbit coupling is added to the collinear state by second variation. In r²SCAN the spin moments within atomic spheres are Fe1 2.94, Fe2 3.08, Ir 0.81 μB. The magnetic atoms are taken to be those of Fe1 and Fe2.", "The spins lie in the plane at right angles to c. Along c they cost 0.48 meV per magnetic atom more, so K = −4.57 MJ/m³, to within about 0.15 from the k-points and how they are summed.", "In meV per magnetic atom, the energy along a less that along c is made of −0.50 from spin–orbit coupling in second variation with smearing, +0.01 from removing the smearing and +0.01 from the dipolar fields between the atoms (without a sample's shape). Half the change in each element's spin–orbit energy is Fe +0.25, Ir −0.81. That splits what two elements cause together equally between them, and would add up to the first part if second order were exact.", "Orbital moments are means over a site's atoms, projected on orthogonalised (Löwdin) atomic orbitals, in second variation, and positive where parallel to the atom's spin.", "As a magnet it has no easy axis, and so no magnetic hardness.", "The dipolar part is summed over the spin density of the run without spin–orbit coupling. It leaves out each atom's field on itself, taking an atom to be all the points that lie nearest to it. With touching spheres as the atoms, it would be +0.00 meV per magnetic atom, in place of +0.01.", "In its projected form, r²SCAN sees the spin density only along the direction that is being tested, so a tilt of the spins away from that direction has no exchange field. Symmetry lets the spins cant when they lie along some of these directions. The projected form leaves out the energy of that canting, which can exceed the whole anisotropy, and reverse its sign.", "The finest k-mesh has 28,431 points. The directions' energies are summed on it by tetrahedra, which have no smearing but converge more slowly with the k-mesh. The density, the spin and orbital moments and the elements' shares have a Gaussian smearing of 0.1 eV. The PAW data and the cutoff, of 627 eV, are the defaults of the DFT code."]}, "run_times": {"this_property": ["r²SCAN single point (4 atoms, 1,053 k-points, spin-polarised): 18 s on 4 vCPUs (Intel Xeon).", "NumPy and SciPy, dipolar sum over the spin density: 2 s on 4 vCPUs (Intel Xeon).", "r²SCAN single point with force-theorem magnetic anisotropy, continued from the converged state, 2 runs (4 atoms, 1,053 k-points, spin-polarised): 2.4 min (8,424-point k-mesh for the non-self-consistent bands) and 5.4 min (28,431-point k-mesh for the non-self-consistent bands) on 4 vCPUs (Intel Xeon).", "Together these used 32 vCPU-minutes."]}}